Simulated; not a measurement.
{"formula": "Ca2TiO4", "space_group": "Fddd", "property": "Seebeck coefficient against doping and temperature", "of": {"carriers": "electrons"}, "method": {"name": "Boltzmann equation at a constant relaxation time, on HSE06's bands with spin–orbit coupling, as our own script fitted them to its levels and r²SCAN's", "program": "The DFT code and BoltzTraP2 26.3.1", "known_error": "In our only tests with gaps over 1 eV in r²SCAN, on three oxides and TiCoSb, whose gaps reach 2.2 eV, it fell short of all 14 measured coefficients, typically by a third."}, "notes": ["BoltzTraP2 interpolated the bands from 173 k-points that symmetry leaves distinct, and misses further points near the edges by about 1 meV.", "Each mass is that of one parabolic band with as many electrons and the same conductivity or Seebeck coefficient.", "The values without an axis are for grains of all orientations side by side.", "While one sign of carrier conducts, the coefficient depends on how the relaxation time changes with energy, and not on its length. The second set of values has scattering in proportion to the density of states, which in doped crystals missed measurements by more, nearly always falling short, and sometimes had the wrong sign.", "The highest power factor is sought among the dopings of 10¹⁷ to 10²¹ per cm³ that give the coefficient the carriers' own sign, and leave the Fermi level within 0.5 eV of the gap.", "Doping only moves the Fermi level in the static crystal's bands, which is crude at 10²¹ per cm³. Phonon drag and polarons are left out, and whether the crystal can be so doped or so heated isn't calculated.", "The remaining notes are on the crystal's structure and ground state.", "In a wide-gap oxide of Ti, V, Nb, Ta, Mo or W, the gap in r²SCAN is typically 0 to 15% below the measured edge of absorption, by our tests."], "caution": "The crystal's structure or ground state is in some doubt; see the notes after the results.", "structure": {"origin_choice": 2, "cell": {"a": 6.374, "b": 10.242, "c": 12.304}, "sites": [["Ca", "16f", 0.125, 0.4365, 0.125], ["Ti", "8a", 0.125, 0.125, 0.125], ["O", "32h", 0.0361, 0.2596, 0.4498]], "relaxed_in": "r²SCAN", "starting_structure": "a calculated one from the Alexandria database"}, "values": {"net_doping_per_cm3": [1e+18, 1e+19, 1e+20, 1e+21], "seebeck_coefficient_microvolt_per_K": {"300 K": [-428, -236, -82, -21], "600 K": [-520, -324, -144, -40], "900 K": [-574, -377, -190, -59]}, "seebeck_coefficient_with_scattering_by_density_of_states_microvolt_per_K": {"300 K": [-378, -190, -53, -4], "600 K": [-468, -273, -101, -8], "900 K": [-519, -322, -138, -13]}, "seebeck_coefficient_by_axis_microvolt_per_K": {"a": {"300 K": [-429, -236, -83, -22], "600 K": [-521, -325, -146, -43], "900 K": [-577, -380, -193, -63]}, "b": {"300 K": [-429, -237, -83, -21], "600 K": [-521, -325, -146, -42], "900 K": [-576, -379, -192, -62]}, "c": {"300 K": [-427, -234, -80, -18], "600 K": [-516, -320, -140, -33], "900 K": [-568, -370, -182, -48]}}, "conductivity_over_relaxation_time_1e18_per_ohm_m_s": {"300 K": [0.045, 0.45, 4.3, 31], "600 K": [0.043, 0.43, 4.2, 31], "900 K": [0.041, 0.41, 4.0, 30]}, "conductivity_over_relaxation_time_by_axis_1e18_per_ohm_m_s": {"a": {"300 K": [0.049, 0.48, 4.6, 36], "600 K": [0.047, 0.47, 4.5, 36], "900 K": [0.045, 0.45, 4.3, 35]}, "b": {"300 K": [0.048, 0.48, 4.6, 35], "600 K": [0.046, 0.46, 4.4, 34], "900 K": [0.044, 0.44, 4.3, 33]}, "c": {"300 K": [0.04, 0.4, 3.7, 23], "600 K": [0.037, 0.37, 3.5, 22], "900 K": [0.035, 0.34, 3.3, 21]}}, "fermi_level_above_the_conduction_band_bottom_eV": {"300 K": [-0.06, 0.0, 0.12, 0.5], "600 K": [-0.18, -0.06, 0.1, 0.49], "900 K": [-0.33, -0.14, 0.07, 0.48]}, "conductivity_mass_in_electron_masses": {"300 K": [0.62, 0.62, 0.66, 0.9], "600 K": [0.65, 0.65, 0.68, 0.91], "900 K": [0.69, 0.69, 0.71, 0.95]}, "seebeck_mass_in_electron_masses": {"300 K": [0.6, 0.6, 0.62, 0.69], "600 K": [0.61, 0.61, 0.62, 0.68], "900 K": [0.62, 0.62, 0.63, 0.67]}, "highest_power_factor_over_relaxation_time_1e10_W_per_m_K2_s": {"300 K": 3.2, "600 K": 8.7, "900 K": 15}, "doping_at_that_power_factor_per_cm3": {"300 K": 4e+19, "600 K": 1e+20, "900 K": 2e+20}, "seebeck_coefficient_at_that_power_factor_microvolt_per_K": {"300 K": -130, "600 K": -137, "900 K": -141}, "gap_of_these_bands_eV": 5.26}, "ground_state": {"method": "r²SCAN", "program": "dft", "energy_above_hull_meV_per_atom": 47, "magnetic_order": "none"}, "notes_on_the_results": {"notes": ["The bands are r²SCAN's, corrected by a fit to HSE06's own levels at 38 k-points. Near the edges the fit misses a point that is left out of it by about 4 meV, on average.", "The bands have a gap of 5.26 eV, against a gap of 4.21 eV in r²SCAN with spin–orbit coupling.", "Within 0.3 eV of their bottom, the conduction bands have minima at Γ (one valley).", "The remaining notes are on the crystal's structure and ground state.", "The crystal lies 47 meV per atom above another structure of this formula, one built by analogy with a form of Ca₂GeO₄, in space group Pnma."]}, "run_times": {"this_property": ["r²SCAN+SOC single point with band energies, 6 runs (14 atoms, 45 k-points): from 8 s (bands at 12 k-points) to 22 s (bands at 67 k-points) on 16 vCPUs, summing to 89 s.", "Gaussian-process model of a hybrid's correction to the bands, 3 runs: 1 to 2 s each on 4 vCPUs (AMD EPYC), summing to 4 s.", "HSE06+SOC single point with band energies, 2 runs (14 atoms, 3×3×3 k-mesh, light settings): 77 s (bands at 12 k-points) and 79 s (bands at 18 k-points) on 16 vCPUs (AMD EPYC).", "BoltzTraP2, band interpolation and Boltzmann transport (14 atoms, 12 bands, 173 irreducible k-points): 6 s on 4 vCPUs (AMD EPYC).", "BoltzTraP2, band interpolation and search for valleys (14 atoms, 12 bands, 173 irreducible k-points): 2 s on 4 vCPUs (AMD EPYC).", "Together these used 66 vCPU-minutes."]}}